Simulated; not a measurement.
{"formula": "SrSnS2", "space_group": "P4/mmm", "property": "Mössbauer parameters", "of": {"nucleus": "119Sn"}, "method": {"name": "r²SCAN+rVV10", "program": "dft", "known_error": "In our tests its isomer shifts missed 27 measured ones by 0.12 mm/s on average, and its splittings were typically a quarter off, and too large for tin(II)."}, "notes": ["The parameters are for atoms at rest. Velocities are for the γ ray of 23.87 keV. The splitting has the sign of eQVzz, for the excited level's tabulated quadrupole moment Q of −132 mb (Stone, IAEA, INDC(NDS)-0833, 2021).", "The isomer shift is against CaSnO₃ or SnO₂, from the density at the nucleus by a straight line that is fitted to the measured shifts of 27 sites. How well it ranks similar crystals hasn't been tested.", "Spin–orbit coupling is left out, which can move the gradients at and beside Sn. In our tests it moved some heavy elements' by next to nothing, and Bi's in Bi₂Se₃ by over half."], "caution": "The crystal's structure or ground state is in some doubt; see the notes after the results.", "values": {"sites": {"Sn": {"isomer_shift_mm_per_s": 3.82, "quadrupole_splitting_mm_per_s": 0.02, "Vzz_1e21_V_per_m2": -0.23, "asymmetry": 0, "Vzz_axis": "along c (towards a neighbouring S)"}}}, "structure": {"cell": {"a": 4.177, "c": 5.902}, "sites": [["Sr", "1a", 0, 0, 0], ["Sn", "1d", 0.5, 0.5, 0.5], ["S", "1b", 0, 0, 0.5], ["S", "1c", 0.5, 0.5, 0]], "relaxed_in": "r²SCAN+rVV10", "starting_structure": "a calculated one from the Open Quantum Materials Database"}, "ground_state": {"method": "r²SCAN+rVV10", "program": "dft", "energy_above_hull_meV_per_atom": 51, "magnetic_order": "none"}, "notes_on_the_results": {"notes": ["By Löwdin's projections, Sn's valence shell holds 1.85 s and 1.60 p electrons, of which the p orbital along the axis of Vzz holds 0.54 electrons, and the two across it 0.53 each on average. These counts move charge from anions to cations, so they compare only between sites with like neighbours, and to about 0.03 electron. In our tests an imbalance of under 0.2 electron followed the gradient poorly. In a few test crystals an s electron was worth about +3.6 mm/s of shift, and a p electron −0.4.", "The remaining notes are on the crystal's structure and ground state.", "The crystal lies 51 meV per atom above another structure of this formula, one built by analogy with a form of BaSnS₂, in space group P2_1/c.", "In r²SCAN+rVV10, a gap as narrow as this crystal's is often half the real one, or less."]}, "run_times": {"this_property": ["r²SCAN+rVV10 single point with electric field gradients (4 atoms, 392 k-points): 7 s on 4 vCPUs (AMD EPYC).", "r²SCAN+rVV10 single point (4 atoms, 392 k-points): 8 s on 4 vCPUs (AMD EPYC).", "Together these used 60 vCPU-seconds."]}}